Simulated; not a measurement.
{"formula": "ScPtP", "space_group": "Pnma", "property": "Raman spectrum", "method": {"name": "harmonic modes at Γ, from force constants by perturbation theory in r²SCAN", "program": "The DFT code, with our own scripts for the modes and their symmetries", "known_error": "In our tests on 8 metals, half of 23 measured Raman lines were met within 2.1%, but three were 13 to 15% off."}, "notes": ["Only a few kinds of bond are examined in naming a mode's motion, so it may also stretch others.", "The lines' areas aren't calculated.", "The k-points can move a metal's low modes far: in our tests a denser mesh raised one by half in one metal, and made a large imaginary one real in another.", "The values leave out spin–orbit coupling."], "caution": "Some of these results are doubtful; see the notes after them.", "structure": {"cell": {"a": 6.677, "b": 3.829, "c": 7.411}, "sites": [["Sc", "4c", 0.0319, 0.25, 0.1818], ["Pt", "4c", 0.1557, 0.25, 0.5595], ["P", "4c", 0.2424, 0.25, 0.8742]], "relaxed_in": "r²SCAN", "starting_structure": "a calculated one from the Materials Project"}, "values": {"lines_allowed_by_symmetry": 18, "strongest_line_cm-1": null, "strongest_line_percent_of_area": null, "strongest_line_efficiency_1e-9_per_cm_per_sr": null, "total_efficiency_1e-9_per_cm_per_sr": null, "lines": [{"frequency_cm-1": 67, "symmetry": "B1g", "kinetic_energy_and_motion": "Pt 97%"}, {"frequency_cm-1": 72, "symmetry": "B3g", "kinetic_energy_and_motion": "Pt 97%"}, {"frequency_cm-1": 74, "symmetry": "Ag", "kinetic_energy_and_motion": "Pt 96%"}, {"frequency_cm-1": 85, "symmetry": "B2g", "kinetic_energy_and_motion": "Pt 98%"}, {"frequency_cm-1": 93, "symmetry": "B2g", "kinetic_energy_and_motion": "Pt 98%"}, {"frequency_cm-1": 93, "symmetry": "Ag", "kinetic_energy_and_motion": "Pt 96%"}, {"frequency_cm-1": 174, "symmetry": "Ag", "kinetic_energy_and_motion": "Sc 58%, P 41%"}, {"frequency_cm-1": 175, "symmetry": "B1g", "kinetic_energy_and_motion": "Sc 84%, P 16%"}, {"frequency_cm-1": 208, "symmetry": "B3g", "kinetic_energy_and_motion": "Sc 97%"}, {"frequency_cm-1": 219, "symmetry": "Ag", "kinetic_energy_and_motion": "Sc 81%, P 17%"}, {"frequency_cm-1": 224, "symmetry": "B2g", "kinetic_energy_and_motion": "Sc 84%, P 15%"}, {"frequency_cm-1": 266, "symmetry": "B2g", "kinetic_energy_and_motion": "Sc 60%, P 38%"}, {"frequency_cm-1": 283, "symmetry": "B2g", "kinetic_energy_and_motion": "P 60%, Sc 39%"}, {"frequency_cm-1": 307, "symmetry": "Ag", "kinetic_energy_and_motion": "P 53%, Sc 46%; stretches Pt–P"}, {"frequency_cm-1": 308, "symmetry": "B3g", "kinetic_energy_and_motion": "P 94%; stretches Pt–P"}, {"frequency_cm-1": 344, "symmetry": "Ag", "kinetic_energy_and_motion": "P 83%; stretches Pt–P"}, {"frequency_cm-1": 345, "symmetry": "B1g", "kinetic_energy_and_motion": "P 81%, Sc 16%; stretches Pt–P"}, {"frequency_cm-1": 383, "symmetry": "B2g", "kinetic_energy_and_motion": "P 83%, Sc 15%; stretches Pt–P"}], "optical_modes_by_where_symmetry_allows_them": {"Raman": "6Ag + 3B1g + 6B2g + 3B3g", "infrared": "5B1u + 2B2u + 5B3u", "neither Raman nor infrared": "3Au"}}, "ground_state": {"method": "r²SCAN", "program": "dft", "energy_above_hull_meV_per_atom": 0, "magnetic_order": "none"}, "notes_on_the_results": {"notes": ["In r²SCAN the crystal has no gap, so any laser would be in resonance.", "A separate calculation of its harmonic spectrum, by frozen waves, found no imaginary mode at its own wavevectors."]}, "run_times": {"this_property": ["r²SCAN DFPT Γ-point phonons with their ground state (12 atoms, 480 k-points): 17 min on 16 vCPUs (AMD EPYC)."]}}